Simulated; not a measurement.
{"formula": "Ti2NbRh2Al5", "space_group": "P4/mbm", "property": "electric field gradients and quadrupole couplings", "method": {"name": "r²SCAN", "program": "dft", "known_error": "In our tests on 74 crystals, 83 quadrupole couplings of various elements lay typically 10% from the measured ones, and within 25% four times in five, though small ones can be far off."}, "notes": ["The gradients are for atoms at rest. Vzz is the tensor's principal value of largest size. A coupling is the size of eQVzz/h, for the isotope's tabulated quadrupole moment Q (Stone, IAEA, INDC(NDS)-0833, 2021). A site's number counts its element's sites in the structure's order."], "caution": "Some of these results are doubtful; see the notes after them.", "structure": {"cell": {"a": 8.781, "c": 4.056}, "sites": [["Ti", "4g", 0.1739, 0.6739, 0], ["Nb", "2a", 0, 0, 0], ["Rh", "4g", 0.376, 0.876, 0], ["Al", "2c", 0, 0.5, 0.5], ["Al", "8j", 0.07, 0.2072, 0.5]], "relaxed_in": "r²SCAN", "starting_structure": "a calculated one from the Alexandria database"}, "values": {"sites": {"Ti": {"Vzz_1e21_V_per_m2": -6.13, "asymmetry": 0.84, "isotope": "49Ti", "quadrupole_coupling_size_MHz": 36.6, "highest_NQR_line_MHz": 7.26}, "Nb": {"Vzz_1e21_V_per_m2": 4.11, "asymmetry": 0.0, "isotope": "93Nb", "quadrupole_coupling_size_MHz": 31.8, "highest_NQR_line_MHz": 5.3}, "Rh": {"Vzz_1e21_V_per_m2": -2.06, "asymmetry": 0.58}, "Al1": {"Vzz_1e21_V_per_m2": -3.07, "asymmetry": 0.46, "Vzz_axis": "along c", "isotope": "27Al", "quadrupole_coupling_size_MHz": 10.9, "highest_NQR_line_MHz": 3.15}, "Al2": {"Vzz_1e21_V_per_m2": 2.55, "asymmetry": 0.93, "Vzz_axis": "at right angles to c", "isotope": "27Al", "quadrupole_coupling_size_MHz": 9.04, "highest_NQR_line_MHz": 2.42}}}, "ground_state": {"method": "r²SCAN", "program": "dft", "energy_above_hull_meV_per_atom": 76, "magnetic_order": "none"}, "notes_on_the_results": {"notes": ["By Löwdin's projections, Al1's p orbital along the axis of Vzz holds 0.97 electrons, and the two across it 0.75 each on average; Al2's p orbital along the axis of Vzz holds 0.73 electrons, and the two across it 0.82 each on average. These counts move charge from anions to cations, so they compare only between sites with like neighbours, and to about 0.03 electron. In our tests such counts followed large changes of a gradient, but not always those of about 10%.", "At Ti, Nb and Rh, a coarser mesh of k-points may change the gradient by up to a quarter, or by 0.04 × 10²¹ V/m² where it is small.", "Where the asymmetry is near 1, Vzz's sign and axis say little."]}, "run_times": {"this_property": ["r²SCAN single point with electric field gradients, 2 runs (20 atoms): 9 s (300 k-points) and 13 s (550 k-points) on 16 vCPUs (Intel Xeon).", "r²SCAN single point (20 atoms, 300 k-points): 18 s on 16 vCPUs (Intel Xeon).", "Together these used 11 vCPU-minutes."]}}